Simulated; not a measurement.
{"formula": "PdPoBr2", "space_group": "P2_1/m", "property": "relaxed structure and formation energy", "method": {"name": "r²SCAN+rVV10", "program": "our DFT code", "known_error": "On layered crystals in our tests, it missed measured formation enthalpies by 0.08 eV per atom and volumes by 1.9% on average."}, "notes": ["The values with spin–orbit coupling rest on a further run, with no atom moved. All the others leave it out. In our tests on six compounds, our DFT code and VASP differed by 0.01 eV per atom on average in the coupling's effect on the formation energy.", "The hull is built from a list of measured and predicted phases of these elements, in the same method. Most of those were relaxed by a learned potential and then loosely by DFT, which in a few left the potential's cell as it was.", "In our tests the cohesive energies of 22 transition metals missed by 0.4 eV per atom on average, and a compound carries its elements' errors in proportion.", "Without spin–orbit coupling, which lowers free atoms of Tl, Pb, Bi and Po, the cohesive energy is too high.", "The density takes Po's mass number as 209.", "A label such as Br1 counts that element's sites, in the structure's order.", "Nearly all the compounds of Po from which the hull is built are copies of like elements' compounds, so a missing competing phase is likelier than usual.", "Polonium has no stable isotope, so this crystal is radioactive."], "caution": "Some of these results are doubtful; see the notes after them.", "values": {"formation_energy_eV_per_atom": -0.454, "energy_above_hull_meV_per_atom": 0, "cohesive_energy_eV_per_atom": 2.92, "band_gap_eV": 0.6, "gap_is_direct": false, "least_direct_gap_eV": 1.11, "density_g_per_cm3": 7.27, "volume_Å3_per_atom": 27.12, "magnetic_order": "none", "formation_energy_with_spin_orbit_eV_per_atom": -0.413, "band_gap_with_spin_orbit_eV": 0.55, "least_direct_gap_with_spin_orbit_eV": 0.92, "dimensions_of_bonding": 2, "is_polar": false, "nearest_neighbours_Å": {"Pd–Br": 2.61, "Pd–Po": 2.67, "Po–Br": 2.98}, "neighbours": {"Pd": "3 Br (1 at 2.61 and 2 at 2.72 Å) and 3 Po (1 at 2.67 and 2 at 2.77 Å)", "Po": "3 Pd (1 at 2.67 and 2 at 2.77 Å) and 2 Br at 2.98 Å", "Br1": "3 Pd (1 at 2.61 and 2 at 2.72 Å)", "Br2": "2 Po at 2.98 Å (84° apart)"}, "shortest_distances_of_other_pairs_Å": {"Po–Po": 3.55, "Pd–Pd": 3.86}, "lowest_mixture_of_other_formulas": [{"formula": "PdPoBr", "space_group": "P4_2/mmc", "share_of_atoms": 0.6, "formation_energy_eV_per_atom": -0.387, "structure_is_by_analogy": true}, {"formula": "PoBr4", "space_group": "Pnnm", "share_of_atoms": 0.25, "formation_energy_eV_per_atom": -0.515, "structure_is_by_analogy": true}, {"formula": "PdBr2", "space_group": "P2_1/c", "share_of_atoms": 0.15, "formation_energy_eV_per_atom": -0.4, "structure_is_by_analogy": true}], "energy_above_that_mixture_meV_per_atom": -33}, "structure": {"cell": {"a": 6.889, "b": 3.97, "c": 8.483, "beta": 110.74}, "sites": [["Pd", "2e", 0.2308, 0.25, 0.4799], ["Po", "2e", 0.512, 0.25, 0.3302], ["Br", "2e", 0.0294, 0.25, 0.6889], ["Br", "2e", 0.7089, 0.25, 0.9338]], "relaxed_in": "r²SCAN+rVV10", "before_relaxation": {"source": "a guess, made by putting other elements into another crystal's structure, with its cell estimated from like compounds, by learned potentials and a fit to DFT's volumes", "space_group": "P-1", "cell": {"a": 3.898, "b": 6.761, "c": 9.411, "alpha": 108.07, "beta": 94.08, "gamma": 91.89}, "sites": [["Pd", "2i", 0.2494, 0.254, 0.4868], ["Po", "2i", 0.212, 0.8464, 0.341], ["Br", "2i", 0.2792, 0.1799, 0.8998], ["Br", "2i", 0.2942, 0.6303, 0.6715]]}}, "notes_on_the_results": {"notes": ["DFT reaches this structure both by itself and after a learned potential has taken the relaxation's first steps. No distortion of lower symmetry was looked for, except any that an order of spins or orbitals brings, so the crystal may be unstable against one.", "With a gap as narrow as this crystal's, r²SCAN+rVV10 can put the wrong valley lowest, as it does in Ge.", "The crystal's relaxation began in space group P-1 with 8 atoms in the primitive cell, and ended within 0.03 Å of the higher symmetry of space group P2_1/m.", "Through its 3 Br, Pd shares edges with 2 Pd, and corners with 2 Pd (Pd–Br–Pd 94°). That count leaves out Po.", "The strongest bonds, judged by their lengths, form layers, and the shortest contact between those is Br–Br at 3.65 Å.", "The formation energy is relative to fcc Pd (ferromagnetic in r²SCAN+rVV10, unlike the real metal; the moments lower that metal by about 10 meV per Pd atom), simple cubic Po and solid Br₂.", "No other structure of this formula was found to lie lower.", "No moments survive from a start with parallel spins.", "The band gap is indirect, from Γ to a point near k = (0, 0.45, 0). The least direct gap lies at a point near k = (0.19, 0.19, 0.31). Here k is in the reciprocal axes of the conventional cell.", "In our tests on compounds of Rh, Ir, Pd, Pt or Au with oxygen or a halogen, so narrow a gap in r²SCAN+rVV10 was typically 45 to 65% narrower than HSE06's, which may itself be too wide."]}, "run_times": {"relaxation_and_ground_state": ["The learned potential PET-MAD, first guess at the structure, which DFT may not use (8 atoms): 12 s on 4 vCPUs (AMD EPYC).", "Our DFT code, r²SCAN+rVV10 single point, 3 runs (8 atoms): from 24 s (60 k-points) to 1.7 min (48 k-points, spin-polarised) on 4 vCPUs (Intel Xeon), summing to 3.5 min.", "Our DFT code, r²SCAN+rVV10 single point, 2 runs (8 atoms, 192 k-points): 10 to 21 s each on 16 vCPUs.", "Our DFT code, r²SCAN+rVV10 relaxation, 5 runs (8 atoms): from 56 s (54 k-points, 11 steps) to 4.8 min (90 k-points, 29 steps) on 16 vCPUs (Intel Xeon), summing to 12 min.", "Our DFT code, r²SCAN+rVV10 single point with band energies, 3 runs (8 atoms, 112 k-points): from 13 s (bands at 34 k-points) to 28 s (bands at 302 k-points) on 16 vCPUs (Intel Xeon), summing to 55 s.", "Our DFT code, r²SCAN+rVV10+SOC single point with band energies (8 atoms, 60 k-points, bands at 16 k-points): 73 s on 16 vCPUs (Intel Xeon).", "Together these used 4.1 vCPU-hours."]}}